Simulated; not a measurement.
{"formula": "Zr3Te", "space_group": "P4/mmm", "property": "orbital make-up of the electronic states", "method": {"name": "r²SCAN, with Löwdin's projections of the states", "program": "our DFT code", "known_error": "In our tests on 61 crystals, our DFT code and VASP agreed within 0.05 eV on a centre and 1 point on a share nine times in ten, but another choice of orbitals often changes a share by 10 to 60% of itself, and typically moves a centre by 0.1 eV, or by 0.3 for an early metal's d and 0.7 for a metal's p."}, "notes": ["Our DFT code projects the states on free atoms' orbitals, made orthogonal by Löwdin's method, and our own script averages over energy, so counts and shares are approximate.", "A shell's centre is the mean energy of the middle 80% of its filled states, over all its element's atoms, and its marks are the means around their 10% and 90% points. Its count includes its share of the bonds, so a formally empty shell has one too.", "Energies are from the Fermi level, and states are counted down to −17 eV. A shell may have gaps between its marks, so its centre is a mean and needn't be a level. Weight in a distant band can pull a mark far out, and the centre too.", "Densities of states are of both spins, and are converged to about 5%, except beside narrow peaks and in dips. Those at the Fermi level are averaged over about 0.1 eV, so beside a steep edge they take in its tail.", "The rest of the states lies in shells that aren't named, such as most elements' outer s, or in no orbital, as between the atoms. Most metals' empty p shells aren't projected on, so their neighbours' counts and shares take in part of that weight.", "These states are calculated without spin–orbit coupling, which would split Te 5p."], "caution": "The crystal's structure or ground state is in some doubt; see the notes after the results.", "structure": {"cell": {"a": 3.743, "c": 6.436}, "sites": [["Zr", "1a", 0, 0, 0], ["Zr", "2h", 0.5, 0.5, 0.2573], ["Te", "1b", 0, 0, 0.5]], "relaxed_in": "r²SCAN", "starting_structure": "a calculated one from the Alexandria database"}, "values": {"filled_shells": {"Zr 4d": {"electrons_per_atom": 3.2, "centre_eV": -1.48, "lower_mark_eV": -4.6, "upper_mark_eV": -0.3}, "Te 5s": {"electrons_per_atom": 1.6, "centre_eV": -13.01, "lower_mark_eV": -13.6, "upper_mark_eV": -11.3}, "Te 5p": {"electrons_per_atom": 4.2, "centre_eV": -4.89, "lower_mark_eV": -6.3, "upper_mark_eV": -2.7}}, "states_at_the_fermi_level_per_eV_per_atom": 0.72, "mean_states_per_eV_per_atom_in_ranges_from_the_fermi_level": {"−1.5 to 0 eV": 1.07, "−0.3 to 0 eV": 0.85, "0 to 0.3 eV": 0.73, "0 to 1.5 eV": 0.85}, "shares_at_the_fermi_level_percent": {"Zr 4d": 84, "Te 5p": 2, "Te 5s": 1, "the rest": 13}, "states_at_the_fermi_level_per_eV_per_atom_of_its_element": {"Zr 4d": 0.8, "Te 5s": 0.025, "Te 5p": 0.072}}, "ground_state": {"method": "r²SCAN", "program": "our DFT code", "energy_above_hull_meV_per_atom": 100, "magnetic_order": "none"}, "notes_on_the_results": {"notes": ["Within 1.5 eV of the Fermi level the density of states, per eV and atom and averaged over about 0.1 eV, is highest (1.51) at −0.55 eV. It stays above half of that from −1.38 to −0.03 eV. Within 1.5 eV of the Fermi level it is lowest (0.59) at +0.60 eV.", "The remaining notes are on the crystal's structure and ground state.", "The crystal lies 100 meV per atom above another structure of this formula, one from the Materials Project in space group I-4."]}, "run_times": {"this_property": ["Our DFT code, r²SCAN single point with density of states (4 atoms, 600 k-points, 3,240-point k-mesh for the density of states): 19 s on 4 vCPUs (AMD EPYC)."]}}